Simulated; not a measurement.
{"formula": "PdUCl6", "space_group": "C2/m", "property": "orbital make-up of the electronic states", "method": {"name": "r²SCAN+rVV10, with Löwdin's projections of the states", "program": "our DFT code", "known_error": "In our tests on 61 crystals, our DFT code and VASP agreed within 0.05 eV on a centre and 1 point on a share nine times in ten, but another choice of orbitals often changes a share by 10 to 60% of itself, and typically moves a centre by 0.1 eV, or by 0.3 for an early metal's d and 0.7 for a metal's p."}, "notes": ["Our DFT code projects the states on free atoms' orbitals, made orthogonal by Löwdin's method, and our own script averages over energy, so counts and shares are approximate.", "A shell's centre is the mean energy of the middle 80% of its filled states, over all its element's atoms, and its marks are the means around their 10% and 90% points. Its count includes its share of the bonds, so a formally empty shell has one too.", "Energies are from the valence-band top, and states are counted down to −12 eV, or −17 for U 6d and Cl 3p. A shell may have gaps between its marks, so its centre is a mean and needn't be a level. Weight in a distant band can pull a mark far out, and the centre too.", "In reality the 5f states of U are much changed by spin–orbit coupling and by correlation, which are left out, so their figures are only a rough guide.", "The shares of the highest filled and the lowest empty state are means over any states that are degenerate with them. Those within 0.3 eV can differ, since a flatter band nearby can outweigh that state.", "The rest of the states lies in shells that aren't named, such as most elements' outer s, or in no orbital, as between the atoms. Most metals' empty p shells aren't projected on, so their neighbours' counts and shares take in part of that weight.", "The d shell of U is wide enough to take in part of the neighbours' states, so its weight in the filled states can be too high.", "The remaining notes are on the crystal's structure and ground state.", "A partly filled 5f shell has several states in r²SCAN, and a calculation can end in one that is up to 0.1 eV per atom above the lowest, with another gap and another ranking of the magnetic orders. In our tests against measurement, r²SCAN bound uranium's fluorides and chlorides too strongly, by 0.06 to 0.24 eV per atom, and most at its highest valences.", "The ground state's moments on uranium are the spins alone, without the orbital moments that spin–orbit coupling brings. The real moments on uranium, and their order, may be quite different, or they may vanish.", "r²SCAN puts the filled 5f levels of uranium too high and the empty ones too low, so the real gap may be much wider than r²SCAN's, as it was by 1.5 to 2 eV in our tests of three dioxides.", "r²SCAN+rVV10 can choose the wrong magnetic order, or give one to a crystal that really has none."], "caution": "The crystal's structure or ground state is in some doubt; see the notes after the results.", "values": {"filled_shells": {"Pd 4d": {"electrons_per_atom": 8.9, "centre_eV": -1.56, "lower_mark_eV": -4.4, "upper_mark_eV": -0.2}, "U 6d": {"electrons_per_atom": 2.4, "centre_eV": null, "lower_mark_eV": null, "upper_mark_eV": -2.9}, "U 5f": {"electrons_per_atom": 2.8, "centre_eV": -1.6, "lower_mark_eV": -3.4, "upper_mark_eV": -0.3}, "Cl 3p": {"electrons_per_atom": 5.2, "centre_eV": -3.29, "lower_mark_eV": -4.7, "upper_mark_eV": -1.8}}, "shares_within_0.3_eV_of_the_valence_band_top_percent": {"Pd 4d": 56, "Cl 3p": 25, "U 5f": 14, "U 6d": 1, "the rest": 4}, "shares_within_0.3_eV_of_the_conduction_band_bottom_percent": {"U 5f": 61, "Cl 3p": 21, "Pd 4d": 16, "the rest": 2}, "shares_of_the_highest_filled_state_percent": {"Cl 3p": 44, "Pd 4d": 42, "U 5f": 11, "the rest": 2}, "shares_of_the_lowest_empty_state_percent": {"U 5f": 55, "Pd 4d": 26, "Cl 3p": 17, "the rest": 2}}, "structure": {"cell": {"a": 6.457, "b": 10.915, "c": 7.021, "beta": 122.88}, "sites": [["Pd", "2a", 0, 0, 0], ["U", "2c", 0, 0, 0.5], ["Cl", "4i", 0.4608, 0, 0.7304], ["Cl", "8j", 0.0005, 0.1662, 0.24]], "relaxed_in": "r²SCAN+rVV10", "starting_structure": "a calculated one from the Alexandria database"}, "ground_state": {"method": "r²SCAN+rVV10", "program": "our DFT code", "energy_above_hull_meV_per_atom": 49, "magnetic_order": "antiferromagnetic"}, "notes_on_the_results": {"notes": ["Part of U 6d lies far down, among the s bands, which pull its lower mark down to −15.7 eV, and can pull its centre too, which comes out at −6.32 eV, so neither is given as a value.", "The remaining notes are on the crystal's structure and ground state.", "In its magnetic order, a distortion shifts atoms by up to 0.02 Å, which is averaged out in the structure that is given."]}, "run_times": {"this_property": ["Our DFT code, r²SCAN+rVV10 single point with density of states (32 atoms, 36 k-points, 288-point k-mesh for the density of states, spin-polarised): 10 min on 16 vCPUs (Intel Xeon)."]}}